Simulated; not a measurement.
{"formula": "InP", "space_group": "F-43m", "property": "point defect", "of": {"defect": "interstitial Cu"}, "method": {"name": "HSE06 supercell at one k-point, with the atoms relaxed from where r²SCAN+rVV10 left them after a search in PBEsol, and corrected for its size, with r²SCAN+rVV10's changes of energy in a larger supercell of 128 atoms", "program": "VASP 6.6.1, with our DFT code for the band gap and the permittivities, and pydefect 0.10.1 for the correction", "known_error": "Twelve levels of V to Ni in five semiconductors, none an oxide or halide, lay 0.2 eV too near the valence band on average and up to 0.75; those tests had no larger supercell and no relaxation in the hybrid. This method failed a later check on impurities of many sorts, though it would have passed without the cases in Ge. It missed 11 of 52 measured levels, and we allowed at most a fifth. With each missed one put at a band edge, it was off by 17% of the gap on average, and a guess of mid-gap by 24%. That leaves out 54 more, which it hadn't settled or hadn't been run for. Of the 33 in hosts other than Ge it missed 2, and was off by 9%, against that guess's 24%."}, "notes": ["Charges from +3 to −1 were calculated, in a supercell of 54 atoms whose images lie 12.5 Å apart. There, at one mean-value k-point, away from Γ, VASP relaxed 14 defect structures with PBEsol, and then, with r²SCAN+rVV10, the best at each charge that the defect held. A relaxation stops, often at its first step in the second functional, once it is predicted to gain under 4 meV more in the first or 8 meV in the second, and that gain is counted. One that runs out of steps may have up to 50 meV left. The size correction (after Kumagai and Oba) uses a static permittivity of 12.5.", "Where Cu has a partly filled d or f shell, its levels are less sure, since its starting structures and spins come from semilocal functionals, and a hybrid too can misplace such a shell.", "Only its likeliest places were calculated, so a lower one may have been missed. Only the nearest neighbours are listed, so longer bonds may be left out.", "A shallow level's depth isn't the hybrid's own, since the model takes its mass and permittivity from the study in r²SCAN."], "caution": "The crystal's structure or ground state is in some doubt; see the notes after the results.", "values": {"host_band_gap_eV": 1.42, "stable_charges": [1, 0], "transition_levels": [{"charges": "+1/0", "above_valence_band_eV": 1.42, "below_conduction_band_eV": 0.0, "kind": "shallow donor"}]}, "structure": {"cell": {"a": 5.886}, "sites": [["In", "4a", 0, 0, 0], ["P", "4c", 0.25, 0.25, 0.25]], "relaxed_in": "r²SCAN+rVV10", "starting_structure": "a measured one from the Crystallography Open Database"}, "ground_state": {"method": "r²SCAN+rVV10", "program": "our DFT code", "energy_above_hull_meV_per_atom": 0, "magnetic_order": "none"}, "notes_on_the_results": {"notes": ["VASP then relaxed the perfect cell and three of the defect's structures in HSE06, on the same lattice but without dispersion forces. The perfect cell's atoms hardly moved. The valence-band top is the perfect cell's highest level, moved by r²SCAN's step from its k-point to the true top, and the gap of 1.4 eV is HSE06's by our DFT code.", "With r²SCAN+rVV10, VASP also relaxed the states that are stable or nearly so in a larger supercell, of 128 atoms whose images lie 16.6 Å apart, and corrected them likewise. That changed their energies by +0.01 eV at +1. HSE06 wasn't run in that cell, and its energies at those charges are given the same changes.", "As the Fermi level rises through the gap, the defect's charge goes from +1 to 0. (+1/0) is shallow: no deeper state of its electron was found, and a hydrogen-like model with a calculated band mass of 0.097 free-electron masses binds it by under 0.01 eV. No negative state was found to be stable in the gap.", "Counting from the valence-band top, the study from r²SCAN+rVV10's energies, in the same gap, has (+1/0) shallow, under 0.01 eV from the conduction-band bottom by a hydrogen-like model.", "At a charge of +1, it has 3 P at 2.38 Å and 3 In at 2.76 Å.", "The defect's own relaxation in HSE06 gained 0.02 eV at +1, 0.02 eV at 0 and 0.03 eV at −1.", "The functionals r²SCAN+rVV10, HSE06 and DD-RSH-CAM agree that this defect can turn positive (a donor level), and that it is stable at a charge of +1 and 0. A level counts here however deep it is, and needn't dope the crystal. The one level that can be compared is (+1/0): r²SCAN+rVV10, HSE06 and DD-RSH-CAM make it shallow by the same hydrogen-like model, and differ by 1% of the gap. These results aren't independent: each hybrid starts from r²SCAN+rVV10's structures and spins and tries no other charge, and r²SCAN+rVV10 takes HSE06's band edges.", "Across a series of dopants between the atoms in this crystal, r²SCAN+rVV10, HSE06 and DD-RSH-CAM agree on the trend of the levels that all three give as values. Among 13 dopants, 31 pairs of those levels have the same charges and lie at least 5% of the gap apart in some functional, and all three put 31 of these pairs in the same order. That leaves out any level that one of them doesn't settle, on which they may agree less. On whether a dopant can turn positive, negative, both or neither anywhere in the gap, they agree for 12 of the 13 whose stable charges all three give.", "The remaining notes are on the crystal's structure and ground state.", "At its size, the gap in r²SCAN+rVV10 is typically 20 to 40% too narrow, by our tests, and can be under half the real one."]}, "run_times": {"this_property": ["Our DFT code, r²SCAN single point, 2 runs (2 atoms): 2 s (6×6×6 k-mesh) and 3 s (9×9×9 k-mesh) on 4 vCPUs (Intel Xeon).", "Our DFT code, r²SCAN single point with band energies, 3 runs (2 atoms): from 4 s (7×7×7 k-mesh, bands at 4 k-points) to 7 s (6×6×6 k-mesh, bands at 45 k-points) on 4 vCPUs, summing to 17 s.", "Our DFT code, HSE06 single point with band energies (2 atoms, 7×7×7 k-mesh, bands at 2 k-points): 11 s on 16 vCPUs (AMD EPYC).", "Our DFT code, r²SCAN DFPT Γ-point phonons, permittivity and Born charges with their ground state (2 atoms, 432 k-points, 2,000-point k-mesh for the density and further k-points of its own for the field's response): 14 s on 4 vCPUs (AMD EPYC).", "pydefect, finite-size charge corrections, 20 runs: 2 to 3 s each on 4 vCPUs, summing to 44 s.", "Its runs, timed or not, include those on the perfect crystal, and the semilocal search for the defect's structures."]}}